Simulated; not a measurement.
{"material": "TaB₂ on F-terminated diamond(001)", "family": "contacts to diamond", "design": {"semiconductor": "diamond", "face": "(001)", "contact": "TaB2", "termination": "F"}, "name": "TaB₂ on F-terminated diamond(001)", "semiconductor": "diamond", "semiconductor_face": "(001)", "contact": "TaB2", "contact_structure": "AlB₂ type", "contact_space_group": "P6/mmm", "spin": "none, so any magnetic order is left out", "terminating_element": "F", "segregated_element": null, "method": "Periodic cells of alternating semiconductor and contact, each with two interfaces and its own orientation of the contact, which takes the strain. The learned potential PET-MAD chose each cell's endings and arrangement. Our DFT code then relaxed all but the semiconductor's middle in r²SCAN (PAW, 480 eV). A barrier joins r²SCAN's Fermi level to the bulk's HSE06 band edges through the electrostatic potential in that middle, with spin–orbit coupling in the valence edge. It and the interface energy are means of the cell's two interfaces. The interface energy is against the bulk semiconductor and the strained contact, whose strain energy is the learned potential's, at the chemical potentials given, which are in the middle of any range that is left free, and against the pure element for any added atoms. That with no reservoir has each cell at the potentials that favour it least, of those that the two crystals allow. A relaxation has settled once its forces are under 0.12 eV/Å and the next step promises under 0.03 eV, or once they are under 0.35 eV/Å and two steps have gained under 0.03 eV.", "check_against_measurements": {"summary": "This method failed its comparison with measurements on such contacts. Against published hole barriers of 38 contacts on bare or terminated diamond, it was 0.62 eV off (root mean square), and 0.31 eV too high on average. The difference between two contacts or terminations was 0.66 eV off, which ties with the 0.67 eV of predicting none. Compounds and interface energies are unchecked. That comparison came before terminated faces were made to keep their order, and a rerun of most of those cases was no better. The calculated gap is 5.30 eV, against a measured 5.47 (as quoted by Baumann and Nemanich, Journal of Applied Physics 83, 2072, 1998). So these values are this method's, and aren't known to be a real contact's.", "properties": {}}, "notes": ["with one cell, the barrier is that of the arrangement found, and another search could give a different one", "the interface energy includes the added atoms' binding, against their own gas or crystal, so it can be negative", "every interface is clean and at 0 K; the search lets the outer 3 to 4 Å of each crystal mix, which for a reactive metal can take up most or all of the contact, as that may be only 11 Å thick", "the search is short and can miss the lowest arrangement, and the barriers have no image lowering or band bending", "the k-mesh is shifted to leave out the zone's centre, so states at a band's very edge aren't sampled; a negative barrier means that the Fermi level lies in the band, and its size is rough", "VASP supplied the band edges' small steps from the k-mesh to the true extrema, and the spin–orbit shift", "each face has one terminating atom for each of its outer atoms, and the search favoured arrangements that keep that layer on it under the contact"], "electron_barrier_eV": 2.13, "hole_barrier_eV": 3.17, "hse06_band_gap_eV": 5.3, "interface_energy_J_per_m2": -1.96, "interface_energy_with_no_reservoir_J_per_m2": -1.64, "values_are": "means over the cells", "cells_without_a_result": 0, "barrier_standard_error_eV": 0.23, "barrier_standard_error_is": "from the 0.23 eV by which such a contact's cells usually scatter", "chemical_potentials_against_the_elements_eV": {"C": 0.0, "Ta": -1.02, "B": -0.51}, "cells": [{"contact_face": "(10-10)", "contact_strains_percent": [3.1, -3.7], "area_angstrom2": 50.7, "formula": "C176B46F16Ta25", "electron_barrier_eV": 2.13, "hole_barrier_eV": 3.17, "interface_energy_J_per_m2": -1.96, "k_mesh": [4, 4, 1], "largest_force_eV_per_angstrom": 0.095, "relaxation_settled": true, "thickest_mixed_layer_angstrom": 0.0, "contact_atoms": 71, "contact_atoms_over_3.6_angstrom_from_the_semiconductors": 71, "structure_from_the_learned_potential": {"lattice_angstrom": [[5.035, 5.035, 0.0], [-5.035, 5.035, 0.0], [1.866, 1.414, 39.464]], "species": ["B", "B", "B", "B", "B", "B", "B", "B", "B", "B", "Ta", "Ta", "Ta", "Ta", "Ta", "B", "B", "B", "F", "F", "F", "F", "F", "F", "F", "F", "C", "C", "C", "C", "C", "C", "C", "C", "C", "C", "C", "C", "C", "C", "C", "C", "C", "C", "C", "C", "C", "C", "C", "C", "C", "C", "C", "C", "C", "C", "C", "C", "C", "C", "C", "C", "C", "C", "C", "C", "C", "C", "C", "C", "C", "C", "C", "C", "C", "C", "C", "C", "C", "C", "C", "C", "C", "C", "C", "C", "C", "C", "C", "C", "C", "C", "C", "C", "C", "C", "C", "C", "C", "C", "C", "C", "C", "C", "C", "C", "C", "C", "C", "C", "C", "C", "C", "C", "C", "C", "C", "C", "C", "C", "C", "C", "C", "C", "C", "C", "C", "C", "C", "C", "C", "C", "C", "C", "C", "C", "C", "C", "C", "C", "C", "C", "C", "C", "C", "C", "C", "C", "C", "C", "C", "C", "C", "C", "C", "C", "C", "C", "C", "C", "C", "C", "C", "C", "C", "C", "C", "C", "C", "C", "C", "C", "C", "C", "C", "C", "C", "C", "C", "C", "C", "C", "C", "C", "C", "C", "C", "C", "C", "C", "C", "C", "C", "C", "C", "C", "C", "C", "C", "C", "C", "C", "F", "F", "F", "F", "F", "F", "F", "F", "B", "B", "B", "Ta", "Ta", "Ta", "Ta", "Ta", "B", "B", "B", "B", "B", "B", "B", "B", "B", "B", "Ta", "Ta", "Ta", "Ta", "Ta", "B", "B", "B", "B", "B", "B", "B", "B", "B", "B", "Ta", "Ta", "Ta", "Ta", "Ta", "B", "B", "B", "B", "B", "B", "B", "B", "B", "B", "Ta", "Ta", "Ta", "Ta", "Ta"], "cartesian_positions_angstrom": [[-3.791, 5.082, -15.712], [2.257, 3.101, -15.685], [0.234, 7.062, -15.686], [-0.768, 4.105, -15.674], [3.258, 6.059, -15.675], [-3.282, 6.596, -14.842], [0.736, 8.601, -14.843], [-1.272, 2.563, -14.835], [-0.262, 5.581, -14.687], [2.754, 4.579, -14.686], [-1.271, 7.597, -13.952], [0.708, 3.467, -13.921], [-2.348, 4.562, -13.916], [1.782, 6.693, -13.923], [4.834, 5.599, -13.919], [-3.205, 6.617, -13.126], [0.658, 8.579, -13.128], [-1.273, 2.564, -13.124], [-1.263, 8.819, -10.098], [1.272, 3.773, -10.096], [-1.264, 6.303, -10.09], [-1.268, 3.773, -10.093], [1.283, 6.296, -10.085], [-1.258, 1.254, -10.102], [-3.75, 3.785, -10.088], [-3.755, 6.291, -10.09], [-0.806, 8.815, -8.823], [-0.808, 3.774, -8.819], [-0.804, 6.296, -8.817], [0.814, 3.773, -8.821], [0.818, 6.295, -8.813], [0.816, 8.813, -8.82], [-0.806, 1.254, -8.824], [0.815, 1.255, -8.819], [3.862, 5.034, -8.017], [1.181, 5.033, -8.017], [-1.175, 7.558, -8.018], [-1.177, 2.513, -8.021], [-1.172, 5.034, -8.019], [-3.856, 5.035, -8.012], [1.179, 7.557, -8.015], [1.179, 2.514, -8.017], [2.522, 5.032, -7.204], [2.518, 2.515, -7.202], [-2.512, 5.033, -7.203], [-2.517, 2.515, -7.204], [5.038, 5.034, -7.032], [0.004, 5.037, -7.033], [0.002, 7.552, -7.034], [0.0, 2.519, -7.035], [2.52, 6.292, -6.278], [-2.518, 6.292, -6.276], [2.52, 3.775, -6.277], [-2.518, 3.774, -6.276], [0.002, 8.81, -6.178], [0.001, 1.259, -6.178], [0.0, 6.295, -6.176], [0.001, 3.777, -6.178], [-3.763, 6.296, -5.337], [3.764, 6.294, -5.336], [3.766, 3.775, -5.336], [1.274, 3.779, -5.338], [1.274, 6.294, -5.337], [-1.271, 3.777, -5.338], [-3.762, 3.778, -5.335], [-1.273, 6.293, -5.337], [-1.272, 2.518, -4.448], [3.764, 5.034, -4.448], [1.271, 7.553, -4.448], [1.272, 2.52, -4.449], [-3.763, 5.038, -4.447], [1.272, 5.036, -4.447], [-1.272, 7.551, -4.448], [-1.272, 5.035, -4.448], [0.0, 0.0, -3.561], [0.0, 2.518, -3.561], [-2.518, 2.518, -3.561], [-2.518, 5.036, -3.561], [2.518, 2.518, -3.561], [2.518, 5.036, -3.561], [0.0, 5.036, -3.561], [0.0, 7.553, -3.561], [0.0, 1.259, -2.67], [0.0, 3.777, -2.67], [-2.518, 3.777, -2.67], [-2.518, 6.294, -2.67], [2.518, 3.777, -2.67], [2.518, 6.294, -2.67], [0.0, 6.294, -2.67], [0.0, 8.812, -2.67], [-3.777, 3.777, -1.78], [1.259, 1.259, -1.78], [-1.259, 1.259, -1.78], [-1.259, 3.777, -1.78], [-1.259, 6.294, -1.78], [3.777, 3.777, -1.78], [1.259, 3.777, -1.78], [1.259, 6.294, -1.78], [-3.777, 5.036, -0.89], [1.259, 2.518, -0.89], [-1.259, 2.518, -0.89], [-1.259, 5.036, -0.89], [-1.259, 7.553, -0.89], [3.777, 5.036, -0.89], [1.259, 5.036, -0.89], [1.259, 7.553, -0.89], [-2.518, 2.518, 0.0], [-2.518, 5.036, 0.0], [0.0, 0.0, 0.0], [0.0, 2.518, 0.0], [0.0, 5.036, 0.0], [0.0, 7.553, 0.0], [2.518, 2.518, 0.0], [2.518, 5.036, 0.0], [-2.518, 3.777, 0.89], [-2.518, 6.294, 0.89], [0.0, 1.259, 0.89], [0.0, 3.777, 0.89], [0.0, 6.294, 0.89], [0.0, 8.812, 0.89], [2.518, 3.777, 0.89], [2.518, 6.294, 0.89], [-1.259, 1.259, 1.78], [-1.259, 3.777, 1.78], [-3.777, 3.777, 1.78], [1.259, 1.259, 1.78], [1.259, 3.777, 1.78], [1.259, 6.294, 1.78], [-1.259, 6.294, 1.78], [3.777, 3.777, 1.78], [-1.259, 2.518, 2.67], [-1.259, 5.036, 2.67], [-3.777, 5.036, 2.67], [1.259, 2.518, 2.67], [1.259, 5.036, 2.67], [1.259, 7.553, 2.67], [-1.259, 7.553, 2.67], [3.777, 5.036, 2.67], [0.0, 0.0, 3.561], [0.0, 2.518, 3.561], [-2.518, 2.518, 3.561], [-2.518, 5.036, 3.561], [2.518, 2.518, 3.561], [2.518, 5.036, 3.561], [0.0, 5.036, 3.561], [0.0, 7.553, 3.561], [-0.002, 8.813, 4.443], [-0.002, 3.776, 4.445], [-0.002, 1.259, 4.442], [-0.002, 6.294, 4.444], [-2.522, 3.776, 4.453], [-2.52, 6.294, 4.455], [2.516, 3.777, 4.454], [2.516, 6.294, 4.453], [1.242, 8.813, 5.338], [1.242, 1.261, 5.338], [-1.249, 3.779, 5.335], [1.244, 3.779, 5.339], [-1.246, 8.812, 5.34], [-1.247, 1.26, 5.337], [-1.246, 6.295, 5.338], [1.244, 6.294, 5.338], [-1.248, 5.036, 6.225], [1.24, 7.554, 6.225], [-3.793, 5.036, 6.225], [-1.246, 2.52, 6.225], [1.243, 2.52, 6.228], [3.79, 5.037, 6.227], [1.24, 5.036, 6.228], [-1.246, 7.553, 6.227], [2.515, 5.037, 7.063], [2.515, 7.553, 7.061], [2.516, 2.519, 7.066], [-2.52, 5.036, 7.066], [-0.005, 5.036, 7.167], [-0.003, 2.521, 7.167], [-5.035, 5.038, 7.167], [-0.002, 7.554, 7.167], [-2.52, 6.296, 7.922], [2.518, 3.779, 7.919], [2.516, 6.295, 7.919], [-2.522, 3.776, 7.919], [-0.003, 6.294, 8.092], [-0.004, 1.262, 8.092], [-0.001, 3.778, 8.095], [-0.002, 8.814, 8.091], [-1.344, 6.295, 8.905], [-3.697, 3.783, 8.905], [3.693, 3.778, 8.904], [-3.698, 6.291, 8.908], [1.34, 6.299, 8.906], [3.691, 6.299, 8.904], [-1.345, 3.782, 8.903], [1.342, 3.775, 8.908], [-1.708, 7.554, 9.705], [1.706, 7.559, 9.706], [3.326, 5.038, 9.703], [1.707, 2.514, 9.709], [-1.709, 2.522, 9.706], [1.706, 5.038, 9.706], [-3.328, 5.036, 9.717], [-1.705, 5.038, 9.715], [3.797, 5.041, 10.97], [1.235, 7.558, 10.972], [-1.232, 2.524, 10.973], [-1.236, 7.553, 10.971], [-1.23, 5.044, 10.983], [-3.798, 5.035, 10.988], [1.241, 2.518, 10.98], [1.254, 5.038, 10.98], [1.627, 6.919, 14.047], [-1.445, 8.084, 14.049], [-2.426, 4.984, 14.05], [-0.448, 6.043, 14.844], [0.629, 8.954, 14.843], [-1.545, 3.004, 14.846], [-3.309, 6.961, 14.846], [2.608, 4.982, 14.865], [0.592, 3.96, 15.598], [-0.408, 0.966, 15.598], [1.585, 6.976, 15.76], [-1.404, 8.024, 15.761], [-2.427, 4.982, 15.767], [0.09, 2.464, 16.536], [1.081, 5.45, 16.605], [4.136, 4.514, 16.605], [-1.91, 6.498, 16.639], [-2.943, 3.468, 16.638], [-3.945, 5.5, 17.491], [2.099, 3.468, 17.495], [-0.908, 4.464, 17.492], [3.119, 6.496, 17.495], [0.092, 7.5, 17.514], [-2.931, 3.472, 18.412], [-1.923, 6.494, 18.412], [0.09, 2.465, 18.374], [4.12, 4.49, 18.398], [1.098, 5.476, 18.397], [-2.427, 4.983, 19.297], [-1.424, 8.009, 19.301], [0.595, 3.972, 19.295], [-0.412, 0.959, 19.296], [1.606, 6.994, 19.302], [1.596, 1.965, 20.186], [2.609, 4.986, 20.19], [-0.407, 5.989, 20.188], [-1.414, 2.968, 20.189], [0.593, 9.015, 20.192], [-2.428, 4.983, 21.084], [-1.419, 8.008, 21.085], [0.595, 3.977, 21.084], [-0.417, 0.959, 21.087], [1.606, 6.997, 21.088], [-1.925, 6.494, 21.972], [4.118, 4.49, 21.986], [1.1, 5.497, 21.989], [0.088, 2.458, 21.989], [-2.93, 3.465, 21.985], [2.1, 3.483, 22.874], [3.112, 6.496, 22.902], [0.091, 7.509, 22.877], [-0.911, 4.471, 22.874], [-3.938, 5.481, 22.877]]}, "structure_relaxed_in_r2scan": {"lattice_angstrom": [[5.035, 5.035, 0.0], [-5.035, 5.035, 0.0], [1.871, 1.405, 39.752]], "species": ["B", "B", "B", "B", "B", "B", "B", "B", "B", "B", "Ta", "Ta", "Ta", "Ta", "Ta", "B", "B", "B", "F", "F", "F", "F", "F", "F", "F", "F", "C", "C", "C", "C", "C", "C", "C", "C", "C", "C", "C", "C", "C", "C", "C", "C", "C", "C", "C", "C", "C", "C", "C", "C", "C", "C", "C", "C", "C", "C", "C", "C", "C", "C", "C", "C", "C", "C", "C", "C", "C", "C", "C", "C", "C", "C", "C", "C", "C", "C", "C", "C", "C", "C", "C", "C", "C", "C", "C", "C", "C", "C", "C", "C", "C", "C", "C", "C", "C", "C", "C", "C", "C", "C", "C", "C", "C", "C", "C", "C", "C", "C", "C", "C", "C", "C", "C", "C", "C", "C", "C", "C", "C", "C", "C", "C", "C", "C", "C", "C", "C", "C", "C", "C", "C", "C", "C", "C", "C", "C", "C", "C", "C", "C", "C", "C", "C", "C", "C", "C", "C", "C", "C", "C", "C", "C", "C", "C", "C", "C", "C", "C", "C", "C", "C", "C", "C", "C", "C", "C", "C", "C", "C", "C", "C", "C", "C", "C", "C", "C", "C", "C", "C", "C", "C", "C", "C", "C", "C", "C", "C", "C", "C", "C", "C", "C", "C", "C", "C", "C", "C", "C", "C", "C", "C", "C", "F", "F", "F", "F", "F", "F", "F", "F", "B", "B", "B", "Ta", "Ta", "Ta", "Ta", "Ta", "B", "B", "B", "B", "B", "B", "B", "B", "B", "B", "Ta", "Ta", "Ta", "Ta", "Ta", "B", "B", "B", "B", "B", "B", "B", "B", "B", "B", "Ta", "Ta", "Ta", "Ta", "Ta", "B", "B", "B", "B", "B", "B", "B", "B", "B", "B", "Ta", "Ta", "Ta", "Ta", "Ta"], "cartesian_positions_angstrom": [[-3.798, 5.089, -15.878], [2.246, 3.094, -15.864], [0.238, 7.08, -15.867], [-0.772, 4.109, -15.837], [3.256, 6.071, -15.84], [-3.298, 6.598, -15.024], [0.754, 8.61, -15.024], [-1.276, 2.569, -15.003], [-0.268, 5.604, -14.858], [2.753, 4.573, -14.848], [-1.277, 7.608, -14.135], [0.705, 3.469, -14.123], [-2.344, 4.561, -14.068], [1.78, 6.702, -14.119], [4.833, 5.612, -14.071], [-3.189, 6.634, -13.31], [0.64, 8.574, -13.311], [-1.278, 2.567, -13.293], [-1.265, 8.812, -10.097], [1.262, 3.775, -10.099], [-1.265, 6.296, -10.101], [-1.269, 3.779, -10.096], [1.264, 6.294, -10.099], [-1.262, 1.255, -10.096], [-3.767, 3.776, -10.095], [-3.77, 6.295, -10.095], [-0.811, 8.811, -8.828], [-0.812, 3.777, -8.829], [-0.811, 6.295, -8.831], [0.809, 3.776, -8.827], [0.81, 6.295, -8.829], [0.811, 8.811, -8.827], [-0.81, 1.257, -8.826], [0.812, 1.257, -8.827], [3.855, 5.034, -8.02], [1.181, 5.036, -8.024], [-1.179, 7.552, -8.021], [-1.179, 2.518, -8.022], [-1.181, 5.037, -8.023], [-3.855, 5.034, -8.021], [1.182, 7.553, -8.021], [1.18, 2.517, -8.022], [2.518, 5.034, -7.208], [2.518, 2.517, -7.209], [-2.517, 5.035, -7.208], [-2.516, 2.517, -7.208], [5.036, 5.035, -7.034], [0.0, 5.034, -7.037], [0.001, 7.552, -7.035], [0.0, 2.518, -7.035], [2.518, 6.294, -6.283], [-2.518, 6.294, -6.283], [2.518, 3.775, -6.283], [-2.517, 3.776, -6.283], [0.0, 8.812, -6.181], [0.0, 1.258, -6.182], [0.0, 6.293, -6.182], [-0.0, 3.776, -6.181], [-3.764, 6.294, -5.341], [3.764, 6.294, -5.34], [3.764, 3.775, -5.34], [1.272, 3.777, -5.341], [1.272, 6.294, -5.341], [-1.272, 3.776, -5.34], [-3.763, 3.777, -5.341], [-1.271, 6.294, -5.341], [-1.272, 2.517, -4.451], [3.764, 5.035, -4.451], [1.272, 7.553, -4.451], [1.272, 2.518, -4.451], [-3.764, 5.036, -4.451], [1.272, 5.036, -4.451], [-1.272, 7.552, -4.451], [-1.272, 5.035, -4.451], [0.0, 0.0, -3.561], [0.0, 2.518, -3.561], [-2.518, 2.518, -3.561], [-2.518, 5.036, -3.561], [2.518, 2.518, -3.561], [2.518, 5.036, -3.561], [0.0, 5.036, -3.561], [0.0, 7.553, -3.561], [0.0, 1.259, -2.67], [0.0, 3.777, -2.67], [-2.518, 3.777, -2.67], [-2.518, 6.294, -2.67], [2.518, 3.777, -2.67], [2.518, 6.294, -2.67], [0.0, 6.294, -2.67], [0.0, 8.812, -2.67], [-3.777, 3.777, -1.78], [1.259, 1.259, -1.78], [-1.259, 1.259, -1.78], [-1.259, 3.777, -1.78], [-1.259, 6.294, -1.78], [3.777, 3.777, -1.78], [1.259, 3.777, -1.78], [1.259, 6.294, -1.78], [-3.777, 5.036, -0.89], [1.259, 2.518, -0.89], [-1.259, 2.518, -0.89], [-1.259, 5.036, -0.89], [-1.259, 7.553, -0.89], [3.777, 5.036, -0.89], [1.259, 5.036, -0.89], [1.259, 7.553, -0.89], [-2.518, 2.518, 0.0], [-2.518, 5.036, 0.0], [0.0, 0.0, 0.0], [0.0, 2.518, 0.0], [0.0, 5.036, 0.0], [0.0, 7.553, 0.0], [2.518, 2.518, 0.0], [2.518, 5.036, 0.0], [-2.518, 3.777, 0.89], [-2.518, 6.294, 0.89], [0.0, 1.259, 0.89], [0.0, 3.777, 0.89], [0.0, 6.294, 0.89], [0.0, 8.812, 0.89], [2.518, 3.777, 0.89], [2.518, 6.294, 0.89], [-1.259, 1.259, 1.78], [-1.259, 3.777, 1.78], [-3.777, 3.777, 1.78], [1.259, 1.259, 1.78], [1.259, 3.777, 1.78], [1.259, 6.294, 1.78], [-1.259, 6.294, 1.78], [3.777, 3.777, 1.78], [-1.259, 2.518, 2.67], [-1.259, 5.036, 2.67], [-3.777, 5.036, 2.67], [1.259, 2.518, 2.67], [1.259, 5.036, 2.67], [1.259, 7.553, 2.67], [-1.259, 7.553, 2.67], [3.777, 5.036, 2.67], [0.0, 0.0, 3.561], [0.0, 2.518, 3.561], [-2.518, 2.518, 3.561], [-2.518, 5.036, 3.561], [2.518, 2.518, 3.561], [2.518, 5.036, 3.561], [0.0, 5.036, 3.561], [0.0, 7.553, 3.561], [-0.0, 8.812, 4.445], [-0.001, 3.777, 4.445], [-0.001, 1.259, 4.445], [0.0, 6.294, 4.445], [-2.518, 3.776, 4.455], [-2.518, 6.294, 4.456], [2.518, 3.776, 4.456], [2.518, 6.294, 4.456], [1.244, 8.813, 5.34], [1.244, 1.259, 5.34], [-1.246, 3.777, 5.34], [1.245, 3.777, 5.339], [-1.244, 8.813, 5.34], [-1.245, 1.26, 5.34], [-1.245, 6.294, 5.34], [1.245, 6.294, 5.34], [-1.245, 5.036, 6.229], [1.245, 7.554, 6.229], [-3.791, 5.036, 6.23], [-1.245, 2.518, 6.229], [1.244, 2.518, 6.229], [3.79, 5.036, 6.229], [1.244, 5.035, 6.229], [-1.245, 7.553, 6.229], [2.517, 5.035, 7.069], [2.517, 7.553, 7.07], [2.517, 2.517, 7.068], [-2.518, 5.035, 7.068], [-0.0, 5.035, 7.173], [-0.001, 2.518, 7.173], [-5.037, 5.036, 7.172], [-0.0, 7.554, 7.172], [-2.518, 6.294, 7.922], [2.517, 3.776, 7.923], [2.517, 6.294, 7.923], [-2.519, 3.777, 7.923], [-0.0, 6.294, 8.096], [-0.001, 1.26, 8.098], [-0.001, 3.777, 8.098], [-0.0, 8.813, 8.097], [-1.338, 6.295, 8.907], [-3.698, 3.776, 8.91], [3.697, 3.777, 8.909], [-3.698, 6.295, 8.909], [1.337, 6.294, 8.909], [3.697, 6.295, 8.911], [-1.339, 3.776, 8.909], [1.338, 3.776, 8.91], [-1.706, 7.553, 9.714], [1.707, 7.553, 9.714], [3.327, 5.036, 9.715], [1.709, 2.518, 9.715], [-1.708, 2.518, 9.716], [1.706, 5.035, 9.716], [-3.327, 5.036, 9.714], [-1.706, 5.036, 9.713], [3.784, 5.036, 10.984], [1.252, 7.555, 10.982], [-1.251, 2.518, 10.986], [-1.25, 7.553, 10.981], [-1.251, 5.036, 10.981], [-3.785, 5.034, 10.982], [1.253, 2.519, 10.985], [1.254, 5.036, 10.985], [1.652, 6.904, 14.113], [-1.462, 8.1, 14.115], [-2.425, 4.984, 14.116], [-0.437, 6.05, 14.893], [0.615, 8.959, 14.893], [-1.53, 2.999, 14.931], [-3.326, 6.958, 14.928], [2.611, 4.983, 14.923], [0.608, 3.978, 15.669], [-0.424, 0.955, 15.661], [1.582, 7.006, 15.824], [-1.401, 8.0, 15.824], [-2.428, 4.98, 15.824], [0.092, 2.467, 16.611], [1.082, 5.474, 16.669], [4.141, 4.495, 16.672], [-1.917, 6.495, 16.688], [-2.936, 3.474, 16.692], [-3.947, 5.492, 17.569], [2.099, 3.475, 17.564], [-0.899, 4.486, 17.569], [3.122, 6.494, 17.571], [0.087, 7.501, 17.596], [-2.938, 3.469, 18.471], [-1.924, 6.498, 18.468], [0.086, 2.466, 18.452], [4.121, 4.488, 18.465], [1.102, 5.483, 18.463], [-2.419, 4.982, 19.386], [-1.431, 8.008, 19.394], [0.595, 3.974, 19.387], [-0.41, 0.961, 19.386], [1.608, 6.993, 19.392], [1.583, 1.939, 20.266], [2.611, 4.994, 20.291], [-0.4, 5.998, 20.266], [-1.411, 2.968, 20.278], [0.582, 9.017, 20.276], [-2.427, 4.983, 21.171], [-1.423, 8.0, 21.17], [0.6, 3.976, 21.156], [-0.42, 0.959, 21.173], [1.603, 6.994, 21.174], [-1.92, 6.494, 22.092], [4.122, 4.486, 22.1], [1.099, 5.485, 22.105], [0.092, 2.464, 22.102], [-2.928, 3.466, 22.095], [2.105, 3.474, 22.977], [3.115, 6.492, 23.01], [0.098, 7.505, 22.974], [-0.905, 4.479, 22.978], [-3.947, 5.476, 22.967]]}}], "notes_on_the_results": {"notes": ["the search could add or remove atoms at the chemical potentials given, as if from a reservoir, and the interface energy includes what that gained; had the two crystals been their only source, with pure elements left over, the same cells would give −1.64 J/m², or less if those elements reacted in turn"]}, "run_times": ["structure search with the learned potential PET-MAD, 3 runs (202 to 274 atoms): 885 to 2,071 s each on 16 vCPUs (AMD EPYC, Intel Xeon).", "r²SCAN relaxation in our DFT code (263 atoms): 642 s on 16 vCPUs (Intel Xeon).", "r²SCAN single point in our DFT code (263 atoms): 1,533 s on 16 vCPUs (Intel Xeon)."]}